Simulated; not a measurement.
{"formula": "VRh4Al5", "space_group": "P4/mmm", "property": "relaxed structure and formation energy", "method": {"name": "r²SCAN", "program": "dft", "known_error": "On magnetic metals in our tests, it missed measured formation enthalpies by 0.08 eV per atom and volumes by 2% on average. Its competing phases and elements may have used any of our builds. Put on one zero, their energies agreed within 0.13 meV per atom in nine of ten, but about one magnetic run in fifty ended in another state."}, "notes": ["A learned potential took the relaxation's first steps, and DFT finished it. No distortion of lower symmetry was looked for, except any that an order of spins or orbitals brings, so the crystal may be unstable against one.", "In our tests the cohesive energies of 22 transition metals missed by 0.4 eV per atom on average, and a compound carries its elements' errors in proportion.", "The states at the Fermi level are averaged over about 0.1 eV.", "A label such as Rh1 counts that element's sites, in the structure's order.", "The formation energy is relative to bcc V, fcc Rh and fcc Al.", "Our list of phases has no other structure of this formula, so none was compared."], "caution": "Some of these results are doubtful; see the notes after them.", "structure": {"cell": {"a": 2.981, "c": 15.179}, "sites": [["V", "1a", 0, 0, 0], ["Rh", "2g", 0, 0, 0.2056], ["Rh", "2g", 0, 0, 0.4021], ["Al", "1d", 0.5, 0.5, 0.5], ["Al", "2h", 0.5, 0.5, 0.1079], ["Al", "2h", 0.5, 0.5, 0.3032]], "relaxed_in": "r²SCAN", "before_relaxation": {"source": "a calculated one from the Alexandria database", "space_group": "P4/mmm", "cell": {"a": 2.966, "c": 15.624}, "sites": [["V", "1a", 0, 0, 0], ["Rh", "2g", 0, 0, 0.2083], ["Rh", "2g", 0, 0, 0.403], ["Al", "1d", 0.5, 0.5, 0.5], ["Al", "2h", 0.5, 0.5, 0.1103], ["Al", "2h", 0.5, 0.5, 0.3043]]}}, "values": {"formation_energy_eV_per_atom": -0.972, "energy_above_hull_meV_per_atom": 31, "cohesive_energy_eV_per_atom": 5.41, "band_gap_eV": 0.0, "states_at_fermi_level_per_eV_per_atom": 0.32, "unenhanced_sommerfeld_coefficient_mJ_per_K2_per_mol_of_atoms": 0.77, "density_g_per_cm3": 7.35, "volume_Å3_per_atom": 13.49, "magnetic_order": "antiferromagnetic", "kind_of_order_is_decided_in_this_method": true, "net_moment_μB_per_formula_unit": 0.0, "dimensions_of_bonding": 3, "is_polar": false, "nearest_neighbours_Å": {"Rh–Al": 2.58, "V–Al": 2.67}, "neighbours": {"V": "8 Al at 2.67 Å, 4 V at 2.98 Å and 2 Rh at 3.12 Å", "Rh1": "8 Al at 2.58 Å, 5 Rh at 2.98 Å and 1 V at 3.12 Å", "Rh2": "8 Al (4 at 2.58 and 4 at 2.59 Å) and 6 Rh (1 at 2.97 and 5 at 2.98 Å)", "Al1": "8 Rh at 2.58 Å and 6 Al (4 at 2.98 and 2 at 2.99 Å)", "Al2": "4 Rh at 2.58 Å, 4 V at 2.67 Å and 5 Al (1 at 2.96 and 4 at 2.98 Å)", "Al3": "8 Rh (4 at 2.58 and 4 at 2.59 Å) and 6 Al (1 at 2.96, 4 at 2.98 and 1 at 2.99 Å)"}, "lowest_mixture_of_other_formulas": [{"formula": "RhAl", "space_group": "Pm-3m", "share_of_atoms": 0.8, "formation_energy_eV_per_atom": -1.167, "structure_is_from": "the Materials Project"}, {"formula": "VAl", "space_group": "P2_1/m", "share_of_atoms": 0.2, "formation_energy_eV_per_atom": -0.351, "structure_is_from": "OQMD"}], "energy_above_that_mixture_meV_per_atom": 31}, "notes_on_the_results": {"notes": ["The hull is built from a list of measured and predicted phases of these elements, in the same method. Most of those were relaxed by a learned potential and then loosely by DFT, which in a few left the potential's cell as it was. Where a further search of such a phase's structure and magnetic order ended lower and lowers the hull, that result counts.", "Only some starts reach its moments, and DFT often gives such a metal moments that the real one lacks, so this one's may not be real."]}, "run_times": {"relaxation_and_ground_state": ["The learned potential PET-OMat, first guess at the structure, which DFT may not use (10 atoms): 7 s on 4 vCPUs (AMD EPYC).", "r²SCAN single point, 11 runs (10 atoms): from 10 s (288 k-points, light settings) to 32 s (676 k-points, spin-polarised) on 4 vCPUs, summing to 3.2 min.", "r²SCAN single point, 12 runs (spin-polarised): from 9 s (20 atoms, 144 k-points, light settings) to 86 s (40 atoms, 288 k-points) on 16 vCPUs (AMD EPYC), summing to 4.1 min.", "r²SCAN relaxation, 5 runs: from 9 s (10 atoms, 324 k-points, spin-polarised, 6 steps) to 39 s (40 atoms, 81 k-points, spin-polarised, 6 steps) on 16 vCPUs (AMD EPYC), summing to 88 s.", "r²SCAN single point with band energies (20 atoms, 576 k-points, bands at 106 k-points, spin-polarised): 48 s on 16 vCPUs (AMD EPYC).", "Together these used 1.9 vCPU-hours."]}}